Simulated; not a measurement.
{"title": "OH* + H* → O* + H₂(g), at two bonded surface atoms (Ga–OH and N–H) on GaN(10-10)", "sort": "elimination from an adsorbed fragment", "process": "epitaxy on GaN from the vapour, or its doping, pretreatment or contamination", "equation": "OH* + H* → O* + H₂(g)", "surface": "GaN(10-10): the unreconstructed m-plane. It is clean but for the reacting site. The site is two bonded surface atoms (Ga and N), of which the first bears OH and the second H. In the equation, * marks a group on the surface.", "series": [{"series": "elimination from an adsorbed fragment, as the reaction changes (crystal: GaN; face: (10-10); cover of the other sites: none; site: two bonded surface atoms)", "what_changes": "the reaction", "here": "OH* + H* → O* + H₂(g), at two bonded surface atoms (Ga–OH and N–H)"}, {"series": "elimination from an adsorbed fragment, as the crystal changes (reaction: OH* + H* → O* + H₂(g); face: (10-10); cover of the other sites: none; site: two bonded surface atoms)", "what_changes": "the crystal", "here": "GaN, at two bonded surface atoms (Ga–OH and N–H)"}], "method": {"slab": "The slab has 6 atomic layers, and was built at the bulk's r²SCAN+rVV10 lattice constants. Its lowest two layers are held, as is the underside's ending of H. The top's reconstruction and cover were chosen, and weren't tested against others. For this record DFT relaxed all but the 48 held atoms of the slab's 115 (Ga₄₈N₄₈H₁₈O), in a periodic cell of 12.71 by 10.35 Å at 90° (1.32 nm²) that is 22.5 Å high.", "dft": "Plane-wave PAW DFT in our DFT code, with a cutoff of 540 eV (around which the plane waves fade out), a 2×2 mesh of k-points shifted from Γ by 0.5 and 0.5 of a step, Gaussian smearing of 0.02 eV and a dipole correction. Each gas is one molecule in a box, at the same cutoff. Structures were converged on r²SCAN+rVV10's own forces, to 0.03 eV/Å unless a doubt says otherwise, by our optimiser, in which a learned potential only chooses the next point. Each energy is then a single point with a search for lower electronic states, magnetic ones included. The values in HSE06-D3(BJ), rev-vdW-DF2 and RPBE are such single points on r²SCAN+rVV10's structures, and not those methods' own minima or saddles. RPBE has no dispersion term, so can put a state that dispersion binds, as it does a large adsorbed molecule, far too high.", "search": "Paths were searched with the potential PET-MAD (PET-MAD-S 1.6, learned from r²SCAN without spin), with D3(BJ) added. From 2 choices of reacting atoms it relaxed 128 poses with the bonds half made, tried to climb from 18 of them to saddles, and drove the bonds from 10 other starts, and found 11 paths, repeats included. The choices were of these sorts: the group's H leaves with the other site's H; the group's H leaves with the other site's H, and its O atom bonds to that site. 2 of the lowest paths were then tried in DFT. The record gives one that runs downhill from the gas if there is one, and otherwise the lowest, preferring those without side reactions. Each saddle has a negative curvature in DFT, and was followed down on both sides. A lower path, or another reaction altogether, may exist.", "zero_point_terms": "They are harmonic, from the vibrations of 7 atoms at and around the reacting bonds, with all the others held. Each is for r²SCAN+rVV10's own states, and needn't suit a method whose value is between others.", "warnings": "The optimiser's points go through the program's interface for dynamics, which can warn of a trajectory's energy whenever the search jumps to an unrelated structure. A real change of electronic state at a given structure shows against its single point, and is then listed as a doubt."}, "known_errors": ["This sort of step hasn't been checked against measurements. Where 17 of our saddles' energies from the gas were set against experiments, mostly for small molecules on silicon and metals, r²SCAN+rVV10 was off by 0.38 eV on average (70% of their mean size), and too low in 16. On the same structures the error was 0.30 eV (55%) in rev-vdW-DF2, 0.28 eV (51%) in RPBE.", "In 94 random steps of this kind, a second search with two to four times the tries found a path more than 0.1 eV lower, or one with no barrier, in 6, where barriers averaged 1.0 eV. Six slower ones hadn't ended, and neither search can find a mechanism that wasn't among its routes.", "On our structures, mostly of non-metals, VASP's single points repeated 133 of r²SCAN+rVV10's barriers to 0.008 eV on average (1% of their mean size), and 159 reaction energies to 0.012 eV (1%). A finer k-mesh moved such values by under 0.01 eV on average (under 1%), and by 0.17 eV at most.", "Energies are electronic ones, extrapolated to no smearing, with no zero-point, thermal or entropy terms and no spin–orbit coupling. They hold for this slab and coverage, and the slab's size wasn't varied for this case."], "reacting_bonds": {"site_and_mechanism": "the group's H leaves with the other site's H, and its O atom bonds to that site", "bonds_to_form": ["H115–H113", "O114–N6"], "bonds_to_break": ["O114–H115", "N6–H113"]}, "outcome": "Three saddles were found on the path.", "values": [{"quantity": "barrier", "definition": "The energy of saddle 3 less that of the surface before the step. It's the path's largest rise from a minimum to a later saddle. The path itself starts 0.23 eV above the latter, and no barrier between those two was calculated.", "eV": {"r²SCAN+rVV10": 4.76, "HSE06-D3(BJ)": 4.9, "rev-vdW-DF2": 4.47, "RPBE": 4.64}, "agreement": "The slab's 3 methods with dispersion span 0.43 eV, or 9% of r²SCAN+rVV10's value.", "zero_point_term_to_add_eV": {"r²SCAN+rVV10": -0.25}}, {"quantity": "reverse barrier", "definition": "The energy of saddle 1 less that of intermediate 1. It's the largest such rise on the way back from the path's end. In rev-vdW-DF2 and RPBE, another of the path's saddles or minima gives a larger value, which is the one given.", "eV": {"r²SCAN+rVV10": 0.69, "HSE06-D3(BJ)": 0.77, "rev-vdW-DF2": 0.38, "RPBE": 0.47}, "agreement": "The slab's 3 methods with dispersion span 0.39 eV, or 57% of r²SCAN+rVV10's value.", "zero_point_term_to_add_eV": {"r²SCAN+rVV10": -0.06}}, {"quantity": "reaction energy", "definition": "The energy of the products apart less that of the surface before the step. It's negative where the step releases energy. The surface after was relaxed from this path's end, and may not be in its lowest form.", "eV": {"r²SCAN+rVV10": 4.55, "HSE06-D3(BJ)": 4.68, "rev-vdW-DF2": 4.24, "RPBE": 4.15}, "agreement": "The slab's 3 methods with dispersion agree on the sign, and span 0.44 eV, or 10% of r²SCAN+rVV10's value. RPBE, without dispersion, has the same sign as r²SCAN+rVV10.", "zero_point_term_to_add_eV": {"r²SCAN+rVV10": -0.33}}, {"quantity": "reaction energy before anything leaves", "definition": "The energy of the path's end less that of the surface before the step.", "eV": {"r²SCAN+rVV10": 4.35, "HSE06-D3(BJ)": 4.47, "rev-vdW-DF2": 4.09, "RPBE": 4.17}, "agreement": "The slab's 3 methods with dispersion agree on the sign, and span 0.38 eV, or 9% of r²SCAN+rVV10's value. RPBE, without dispersion, has the same sign as r²SCAN+rVV10.", "zero_point_term_to_add_eV": {"r²SCAN+rVV10": -0.25}}, {"quantity": "desorption energy of what leaves", "definition": "The energy of the products apart less that of the path's end. It includes the surface's relaxation afterwards, and no barrier to it was searched for.", "eV": {"r²SCAN+rVV10": 0.19, "HSE06-D3(BJ)": 0.2, "rev-vdW-DF2": 0.15, "RPBE": -0.02}, "agreement": "The slab's 3 methods with dispersion agree on the sign, and span 0.05 eV, or 26% of r²SCAN+rVV10's value.", "zero_point_term_to_add_eV": {"r²SCAN+rVV10": -0.09}}], "rate_constants": {"about": "log₁₀ of rates in s⁻¹ over one saddle at one site, by harmonic transition-state theory. Each takes its method's energies, and r²SCAN+rVV10's quantum vibrations of the atoms that the zero-point terms cover, with those under 50 cm⁻¹ raised to that. The spread is that of the methods with dispersion. It isn't the whole error, since tunnelling, other paths, anharmonic motion and the other atoms' entropy are left out. None is given where a barrier is too low for the theory, or from a molecule that the method binds by under 3kT. They haven't been checked against measurements, and aren't rates of growth or etching.", "tables": [{"of": "From the surface before the step over saddle 3.", "rates": [{"celsius": 700, "log10_per_second": {"r²SCAN+rVV10": -11.0, "HSE06-D3(BJ)": -11.7, "rev-vdW-DF2": -9.5, "RPBE": -10.4}, "spread_in_decades": 2.2}, {"celsius": 900, "log10_per_second": {"r²SCAN+rVV10": -6.9, "HSE06-D3(BJ)": -7.6, "rev-vdW-DF2": -5.7, "RPBE": -6.4}, "spread_in_decades": 1.9}, {"celsius": 1100, "log10_per_second": {"r²SCAN+rVV10": -4.1, "HSE06-D3(BJ)": -4.6, "rev-vdW-DF2": -3.0, "RPBE": -3.7}, "spread_in_decades": 1.6}]}, {"of": "Backwards from intermediate 1 over saddle 1. The molecule can desorb instead, so this doesn't rank gases by how readily they react.", "rates": [{"celsius": 700, "log10_per_second": {"r²SCAN+rVV10": 9.5, "HSE06-D3(BJ)": 9.1, "rev-vdW-DF2": 11.2, "RPBE": 10.7}, "spread_in_decades": 2.1}, {"celsius": 900, "log10_per_second": {"r²SCAN+rVV10": 10.1, "HSE06-D3(BJ)": 9.7, "rev-vdW-DF2": 11.5, "RPBE": 11.1}, "spread_in_decades": 1.8}, {"celsius": 1100, "log10_per_second": {"r²SCAN+rVV10": 10.5, "HSE06-D3(BJ)": 10.2, "rev-vdW-DF2": 11.7, "RPBE": 11.4}, "spread_in_decades": 1.5}]}]}, "notes": ["Where two minima follow each other on the path, the saddle between them wasn't located. They can differ in conformation or in bonding."], "states": {"about": "All of these are r²SCAN+rVV10's, unless a key names another method. An atom's number is its place in the cell, and a bonded neighbour is any atom within about 1.3 times the sum of the covalent radii, which at a saddle can be a mere contact. Energies count from the surface before the step, with any arriving gas far away. An imaginary wavenumber is from DFT's curvature along a direction that the optimiser's model gave, so its size is a lower limit. Stiff vibrations are the harmonic ones above 1300 cm⁻¹, of the atoms around the reacting bonds alone. Atoms' moments are Hirshfeld's. A slab's gap and edges are those of the whole thin slab at its k-points, surface states and underside included, so they aren't the material's own. Those points omit Γ, so they can overstate even the slab's gap, and serve only to compare states. Where a molecule has no bound empty level, its LUMO is a state of its box. The dipole is the whole cell's, and is positive where its positive end is on top.", "in_order": [{"state": "the surface before the step", "is": "a minimum", "energy_eV": 0.0, "lengths_Å": {"H115–H113": 3.75, "O114–N6": 3.01, "O114–H115": 0.96, "N6–H113": 1.02}, "stiff_vibrations_per_cm": [3443, 3786], "bonded_neighbours_Å": {"N6": "H113 1.02, Ga27 1.94, Ga26 1.94, Ga2 1.95", "H113": "N6 1.02", "O114": "H115 0.96, Ga2 1.80", "H115": "O114 0.96"}, "bader_charges_e": {"N6": -1.49, "H113": 0.38, "O114": -1.25, "H115": 0.57}, "gap_eV": {"r²SCAN+rVV10": 2.71, "HSE06-D3(BJ)": 3.54}, "band_edges_from_the_vacuum_eV": {"r²SCAN+rVV10": {"highest_filled": -6.14, "lowest_empty": -3.43}, "HSE06-D3(BJ)": {"highest_filled": -6.57, "lowest_empty": -3.03}}, "dipole_e_Å": -0.02}, {"state": "the path's start", "is": "a minimum", "energy_eV": 0.23, "lengths_Å": {"H115–H113": 2.55, "O114–N6": 3.08, "O114–H115": 0.96, "N6–H113": 1.02}}, {"state": "saddle 1", "is": "a saddle", "energy_eV": 3.54, "lengths_Å": {"H115–H113": 3.87, "O114–N6": 3.26, "O114–H115": 0.96, "N6–H113": 1.79}, "angles_deg": {"O114–H115–H113": 108, "N6–H113–H115": 58, "H115–O114–N6": 83, "H113–N6–O114": 112}, "imaginary_wavenumber_per_cm": 1208, "stiff_vibrations_per_cm": [3853], "bonded_neighbours_Å": {"N6": "Ga26 1.91, Ga27 1.91, Ga2 1.95", "H113": "Ga10 1.74", "O114": "H115 0.96, Ga2 1.80", "H115": "O114 0.96"}, "bader_charges_e": {"N6": -1.33, "H113": -0.16, "O114": -1.24, "H115": 0.57}, "moments_muB": {"cell": 0.0, "N14": -0.65, "N6": 0.45, "Ga10": 0.13}, "gap_eV": {"r²SCAN+rVV10": 0.99, "HSE06-D3(BJ)": 1.83}, "dipole_e_Å": 0.09, "other_bonds_since_the_reactants": "Ga10–H113 formed"}, {"state": "intermediate 1", "is": "a minimum", "energy_eV": 2.84, "lengths_Å": {"H115–H113": 4.71, "O114–N6": 3.2, "O114–H115": 0.96, "N6–H113": 3.33}, "stiff_vibrations_per_cm": [1964, 3851], "bonded_neighbours_Å": {"N6": "Ga26 1.91, Ga27 1.91, Ga2 1.92", "H113": "Ga10 1.55", "O114": "H115 0.96, Ga2 1.80", "H115": "O114 0.96"}, "bader_charges_e": {"N6": -1.23, "H113": -0.36, "O114": -1.23, "H115": 0.57}, "moments_muB": {"cell": 0.0, "N14": -0.75, "N6": 0.74}, "gap_eV": {"r²SCAN+rVV10": 1.07, "HSE06-D3(BJ)": 1.98}, "dipole_e_Å": 0.02, "other_bonds_since_the_reactants": "Ga10–H113 formed"}, {"state": "saddle 2", "is": "a saddle", "energy_eV": 4.39, "lengths_Å": {"H115–H113": 3.31, "O114–N6": 1.94, "O114–H115": 0.97, "N6–H113": 3.21}, "angles_deg": {"O114–H115–H113": 92, "N6–H113–H115": 41, "H115–O114–N6": 97, "H113–N6–O114": 81}, "imaginary_wavenumber_per_cm": 565, "stiff_vibrations_per_cm": [1913, 3709], "bonded_neighbours_Å": {"N6": "Ga2 1.91, Ga26 1.92, Ga27 1.92", "H113": "Ga10 1.56", "O114": "H115 0.97, Ga2 1.93", "H115": "O114 0.97"}, "bader_charges_e": {"N6": -1.1, "H113": -0.39, "O114": -0.94, "H115": 0.59}, "moments_muB": {"cell": 0.0, "N6": 0.18, "N14": -0.18}, "gap_eV": {"r²SCAN+rVV10": 0.09, "HSE06-D3(BJ)": 0.65}, "dipole_e_Å": 0.08, "other_bonds_since_the_reactants": "Ga10–H113 formed"}, {"state": "intermediate 2", "is": "a minimum", "energy_eV": 3.93, "lengths_Å": {"H115–H113": 2.9, "O114–N6": 1.53, "O114–H115": 0.97, "N6–H113": 3.15}, "other_bonds_since_the_reactants": "Ga10–H113 formed, and Ga2–O114 parted"}, {"state": "intermediate 3", "is": "a minimum", "energy_eV": 3.84, "lengths_Å": {"H115–H113": 1.6, "O114–N6": 1.47, "O114–H115": 0.98, "N6–H113": 3.07}, "other_bonds_since_the_reactants": "Ga10–H113 formed, and Ga2–O114 parted"}, {"state": "saddle 3", "is": "a saddle", "energy_eV": 4.76, "lengths_Å": {"H115–H113": 0.92, "O114–N6": 1.51, "O114–H115": 1.39, "N6–H113": 2.59}, "angles_deg": {"O114–H115–H113": 161, "N6–H113–H115": 47, "H115–O114–N6": 92, "H113–N6–O114": 61}, "imaginary_wavenumber_per_cm": 703, "stiff_vibrations_per_cm": [1316, 1910], "bonded_neighbours_Å": {"N6": "O114 1.51, Ga2 1.89, Ga26 1.91, Ga27 1.91", "H113": "H115 0.92, Ga10 1.96", "O114": "N6 1.51, Ga2 2.04", "H115": "H113 0.92"}, "bader_charges_e": {"N6": -1.03, "H113": -0.34, "O114": -0.76, "H115": 0.35}, "gap_eV": {"r²SCAN+rVV10": 2.56, "HSE06-D3(BJ)": 3.42}, "dipole_e_Å": 0.05, "other_bonds_since_the_reactants": "Ga10–H113 formed"}, {"state": "the path's end", "is": "a minimum", "energy_eV": 4.35, "lengths_Å": {"H115–H113": 0.75, "O114–N6": 1.52, "O114–H115": 2.5, "N6–H113": 3.3}, "stiff_vibrations_per_cm": [4238], "bonded_neighbours_Å": {"N6": "O114 1.52, Ga27 1.90, Ga26 1.90, Ga2 1.95", "H113": "H115 0.75", "O114": "N6 1.52, Ga2 1.84", "H115": "H113 0.75"}, "bader_charges_e": {"N6": -1.06, "H113": -0.05, "O114": -0.76, "H115": 0.07}, "gap_eV": {"r²SCAN+rVV10": 2.62, "HSE06-D3(BJ)": 3.55}, "dipole_e_Å": 0.03}, {"state": "the surface after the step", "is": "a minimum", "lengths_Å": {"O114–N6": 1.52}, "bonded_neighbours_Å": {"N6": "O114 1.52, Ga26 1.89, Ga27 1.89, Ga2 1.96", "O114": "N6 1.52, Ga2 1.83"}, "bader_charges_e": {"N6": -1.06, "O114": -0.75}, "gap_eV": {"r²SCAN+rVV10": 2.53, "HSE06-D3(BJ)": 3.48}, "band_edges_from_the_vacuum_eV": {"r²SCAN+rVV10": {"highest_filled": -6.01, "lowest_empty": -3.48}, "HSE06-D3(BJ)": {"highest_filled": -6.54, "lowest_empty": -3.06}}, "dipole_e_Å": -0.05}, {"state": "the leaving gas", "is": "a molecule of H₂", "lengths_Å": {"H115–H113": 0.74}, "stiff_vibrations_per_cm": [4431], "bonded_neighbours_Å": {"H113": "H115 0.74", "H115": "H113 0.74"}, "bader_charges_e": {"H113": 0.0, "H115": 0.0}, "homo_lumo_gap_eV": {"r²SCAN+rVV10": 10.91, "HSE06-D3(BJ)": 11.49}}]}, "structures": {"about": "Positions in Å of the reacting groups and the atoms that hold them, with the vacuum along +z. The slab is periodic in its plane, so two bonded atoms may be printed a cell apart. The minima and saddles are r²SCAN+rVV10's.", "the path's start": "Ga2 4.77 2.55 13.97; N6 4.77 4.51 13.86; Ga10 4.77 7.91 13.60; Ga26 3.13 5.13 13.02; Ga27 6.40 5.13 13.02; H113 4.77 4.83 14.83; O114 4.77 2.04 15.70; H115 4.76 2.77 16.32", "saddle 1": "Ga2 4.77 2.65 14.01; N6 4.77 4.59 13.80; Ga10 4.77 7.58 13.89; Ga26 3.12 5.14 13.00; Ga27 6.41 5.14 13.00; H113 4.76 6.09 14.79; O114 4.77 1.91 15.66; H115 4.76 2.55 16.37", "saddle 2": "Ga2 4.77 2.55 13.69; N6 4.77 4.45 13.57; Ga10 4.77 7.78 14.04; Ga26 3.08 5.20 13.04; Ga27 6.45 5.20 13.01; H113 4.78 7.08 15.43; O114 4.75 3.60 15.31; H115 5.63 3.89 15.60", "saddle 3": "Ga2 4.77 2.63 13.74; N6 4.77 4.52 13.59; Ga10 4.77 7.75 13.84; Ga26 3.08 5.17 12.98; Ga27 6.45 5.17 12.98; H113 4.77 6.45 15.32; O114 4.77 4.19 15.06; H115 4.77 5.54 15.40", "the path's end": "Ga2 4.77 2.54 13.78; N6 4.77 4.49 13.73; Ga10 4.77 7.88 13.66; Ga26 3.12 5.14 13.05; Ga27 6.41 5.14 13.05; H113 4.75 6.95 15.92; O114 4.77 3.82 15.09; H115 4.75 6.25 15.67"}, "run_times": ["relaxations with the learned potential PET-MAD and D3(BJ) (115 atoms): 98 s on 8 vCPUs (AMD EPYC).", "search for the step's paths with the learned potential PET-MAD and D3(BJ) (115 atoms): 5,864 s on 16 vCPUs (AMD EPYC).", "r²SCAN+rVV10 relaxation in our DFT code, with the learned potential PET-MAD choosing the steps, 2 runs (113 to 115 atoms): 78 to 102 s each on 16 vCPUs (AMD EPYC).", "r²SCAN+rVV10 single point in our DFT code, with a search for lower electronic states, 19 runs (113 to 115 atoms): 95 to 837 s each on 16 vCPUs (AMD EPYC, AMD EPYC 9755, Intel Xeon).", "r²SCAN+rVV10 search for saddles and their ends in our DFT code, with the learned potential PET-MAD choosing the steps, 2 runs (115 atoms): 2,348 to 20,243 s each on 16 vCPUs (AMD EPYC, Intel Xeon).", "r²SCAN+rVV10 relaxation of a molecule in our DFT code, with the learned potential PET-MAD choosing the steps (2 atoms): 12 s on 8 vCPUs (AMD EPYC).", "r²SCAN+rVV10 single point of a molecule in our DFT code, with a search for lower electronic states (2 atoms): 33 s on 8 vCPUs (AMD EPYC 9755).", "rev-vdW-DF2 single point of a molecule in our DFT code, with a search for lower electronic states (2 atoms): 11 s on 8 vCPUs (AMD EPYC 9755).", "RPBE single point of a molecule in our DFT code, with a search for lower electronic states (2 atoms): 6 s on 8 vCPUs (AMD EPYC 9755).", "HSE06-D3(BJ) single point of a molecule in our DFT code, with a search for lower electronic states (2 atoms): 9 s on 8 vCPUs (AMD EPYC 9755).", "rev-vdW-DF2 single point in our DFT code, with a search for lower electronic states, 2 runs (115 atoms): 96 to 233 s each on 16 vCPUs (AMD EPYC, Intel Xeon 6975P-C).", "RPBE single point in our DFT code, with a search for lower electronic states, 2 runs (115 atoms): 106 to 260 s each on 16 vCPUs (AMD EPYC, Intel Xeon).", "HSE06-D3(BJ) single point in our DFT code, with a search for lower electronic states, 2 runs (115 atoms): 29 to 33 s each on one H100.", "rev-vdW-DF2 single points on 5 structures in our DFT code, with a search for lower electronic states (115 atoms): 617 s on 16 vCPUs (AMD EPYC).", "RPBE single points on 5 structures in our DFT code, with a search for lower electronic states (115 atoms): 1,779 s on 16 vCPUs (Intel Xeon).", "HSE06-D3(BJ) single points on 5 structures in our DFT code, with a search for lower electronic states (115 atoms): 127 s on one H100.", "r²SCAN+rVV10 force constants by finite differences in our DFT code, 7 runs (113 to 115 atoms): 599 to 8,600 s each on 16 vCPUs (AMD EPYC, Intel Xeon).", "r²SCAN+rVV10 force constants by finite differences in our DFT code (2 atoms): 29 s on 8 vCPUs (AMD EPYC 9755)."]}